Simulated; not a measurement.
{"formula": "K2PuTiTe4", "space_group": "P2/m", "property": "relaxed structure and formation energy", "method": {"name": "r²SCAN+rVV10", "program": "dft", "known_error": "On compounds of Pa to Cm in our tests, with or without rVV10, it missed over 50 measured formation enthalpies by 0.07 to 0.08 eV per atom and 147 volumes by 2.2% on average."}, "notes": ["A learned potential took the relaxation's first steps, and DFT finished it. No distortion of lower symmetry was looked for, except any that an order of spins or orbitals brings, so the crystal may be unstable against one.", "The values with spin–orbit coupling rest on a further run, with no atom moved and the spins started along c. All the others leave it out. With Pa to Cm we haven't tested the coupling's effect on the formation energy against measurement, and it can differ much between functionals and between programs.", "The hull is built from a list of measured and predicted phases of these elements, in the same method. Most of those were relaxed by a learned potential and then loosely by DFT, which in a few left the potential's cell as it was.", "In our tests the cohesive energies of 22 transition metals missed by 0.4 eV per atom on average, and a compound carries its elements' errors in proportion.", "In our tests the cohesive energies of Th to Cm missed by up to 1 eV per atom.", "The density takes Pu's mass number as 244.", "A label such as K1 counts that element's sites, in the structure's order.", "The formation energy is relative to bcc K, distorted δ-Pu (not its usual form, antiferromagnetic in r²SCAN+rVV10, unlike the real metal), ω-Ti (lower in r²SCAN+rVV10 than its usual form) and trigonal Te.", "Our list of phases has no other structure of this formula, so none was compared.", "A partly filled 5f shell has several states in r²SCAN, and a calculation can end in one that is up to 0.1 eV per atom above the lowest, with another gap and another ranking of the magnetic orders.", "The moments on plutonium are the spins alone, without the orbital moment, which opposes the spin and is usually as large or larger. The real moments on plutonium, and their order, may be quite different, or they may vanish. With five 5f electrons plutonium's real moment is about 1 μB at most, and with six it is zero, so a larger spin here doesn't mean a larger real moment.", "Plutonium has no stable isotope, so this crystal is radioactive.", "r²SCAN+rVV10 can choose the wrong magnetic order, or give one to a crystal that really has none."], "caution": "Some of these results are doubtful; see the notes after them.", "values": {"formation_energy_eV_per_atom": -1.222, "energy_above_hull_meV_per_atom": 29, "cohesive_energy_eV_per_atom": 3.78, "band_gap_eV": 0.18, "gap_is_direct": false, "least_direct_gap_eV": 0.41, "density_g_per_cm3": 5.45, "volume_Å3_per_atom": 33.56, "magnetic_order": "ferromagnetic", "kind_of_order_is_decided_in_this_method": false, "net_moment_μB_per_formula_unit": 6.0, "formation_energy_with_spin_orbit_eV_per_atom": -1.206, "band_gap_with_spin_orbit_eV": 0.0, "dimensions_of_bonding": 3, "is_polar": false, "nearest_neighbours_Å": {"Ti–Te": 2.88, "Pu–Te": 3.11, "K–Te": 3.4}, "neighbours": {"K1": "6 Te at 3.58 Å [KTe₆ octahedron, angles 76 to 104°]", "K2": "6 Te at 3.40 Å [KTe₆ octahedron, angles 74 to 106°]", "Pu": "6 Te (2 at 3.11 and 4 at 3.12 Å) [PuTe₆ octahedron, angles 83 to 97°]", "Ti": "6 Te (2 at 2.88 and 4 at 2.93 Å) [TiTe₆ octahedron, angles 82 to 98°]", "Te1": "1 Ti at 2.88 Å, 2 Pu at 3.12 Å and 3 K (2 at 3.40 and 1 at 3.58 Å)", "Te2": "2 Ti at 2.93 Å, 1 Pu at 3.11 Å and 3 K (1 at 3.40 and 2 at 3.58 Å)"}, "lowest_mixture_of_other_formulas": [{"formula": "KPuTe2", "space_group": "R-3m", "share_of_atoms": 0.5, "formation_energy_eV_per_atom": -1.457, "structure_is_from": "Alexandria"}, {"formula": "K4TiTe4", "space_group": "P4_2/nmc", "share_of_atoms": 0.256, "formation_energy_eV_per_atom": -1.169, "structure_is_by_analogy": true}, {"formula": "KTi12Te16", "space_group": "P-1", "share_of_atoms": 0.165, "formation_energy_eV_per_atom": -0.905, "structure_is_by_analogy": true}, {"formula": "KTi5Te8", "space_group": "C2/m", "share_of_atoms": 0.08, "formation_energy_eV_per_atom": -0.934, "structure_is_by_analogy": true}], "energy_above_that_mixture_meV_per_atom": 29}, "structure": {"cell": {"a": 7.597, "b": 4.413, "c": 8.394, "beta": 107.45}, "sites": [["K", "1a", 0, 0, 0], ["K", "1e", 0.5, 0.5, 0], ["Pu", "1f", 0, 0.5, 0.5], ["Ti", "1g", 0.5, 0, 0.5], ["Te", "2m", 0.2592, 0, 0.7074], ["Te", "2n", 0.2873, 0.5, 0.3034]], "relaxed_in": "r²SCAN+rVV10", "before_relaxation": {"source": "a calculated one from the Alexandria database", "space_group": "P2/m", "cell": {"a": 7.522, "b": 4.345, "c": 8.61, "beta": 106.85}, "sites": [["K", "1a", 0, 0, 0], ["K", "1e", 0.5, 0.5, 0], ["Pu", "1f", 0, 0.5, 0.5], ["Ti", "1g", 0.5, 0, 0.5], ["Te", "2m", 0.2562, 0, 0.7054], ["Te", "2n", 0.2882, 0.5, 0.3053]]}}, "notes_on_the_results": {"notes": ["Through its 6 Te, Pu shares edges with 2 Pu and 4 Ti. Through its 6 Te, Ti shares edges with 4 Pu and 2 Ti. That count leaves out K.", "The magnetic order is undecided, since an order that lay near or below parallel spins in rougher runs has no final run on this structure.", "The gap depends on the magnetic order: on the k-points of the final runs in r²SCAN+rVV10, an order with opposed spins at +9.1 meV per Pu or Ti atom has a gap about 0.3 eV wider than the given order's.", "The band gap is indirect, from Γ to the zone-boundary point k = (0, 0.5, 0.5). Both edges of the gap belong to the majority spin. The least direct gap within one spin lies at a point near k = (0.49, 0.24, 0.02). Here k is in the reciprocal axes of the conventional cell.", "With spin–orbit coupling it has no gap, as the valence and conduction bands, of both spins together, overlap by at least 0.03 eV.", "Calculated moments can open a gap as narrow as this crystal's in one that is really a metal, as r²SCAN's do in TaSe₂, though a real gap may also be wider."]}, "run_times": {"relaxation_and_ground_state": ["The learned potential PET-OMat, first guess at the structure, which DFT may not use (8 atoms): 8 s on 4 vCPUs (AMD EPYC).", "r²SCAN+rVV10 single point (8 atoms, 36 k-points, spin-polarised): 2.5 min on 4 vCPUs (Intel Xeon).", "r²SCAN+rVV10 single point, 23 runs (spin-polarised): from 73 s (8 atoms, 168 k-points, light settings) to 36 min (32 atoms, 72 k-points, light settings) on 16 vCPUs (Intel Xeon), summing to 2.6 h.", "r²SCAN+rVV10 single point, 9 runs (spin-polarised): from 19 min (32 atoms, 50 k-points, light settings) to 2.0 h (32 atoms, 100 k-points) on 32 vCPUs (Intel Xeon), summing to 9.8 h.", "r²SCAN+rVV10 relaxation, with its SCF unconverged, 5 runs (spin-polarised): from 88 s (8 atoms, 72 k-points) to 22 min (16 atoms, 200 k-points) on 16 vCPUs (Intel Xeon), summing to 74 min.", "r²SCAN+rVV10 relaxation, 3 runs (8 atoms, spin-polarised): from 7.5 min (336 k-points, 5 steps) to 12 min (72 k-points, 6 steps) on 16 vCPUs (Intel Xeon), summing to 30 min.", "r²SCAN+rVV10 relaxation, 5 runs (spin-polarised): from 28 min (16 atoms, 70 k-points, 5 steps) to 1.8 h (32 atoms, 24 k-points, 7 steps) on 32 vCPUs (Intel Xeon), summing to 5.2 h.", "r²SCAN+rVV10 single point, with its SCF unconverged, 7 runs (spin-polarised): from 14 min (16 atoms, 200 k-points) to 60 min (32 atoms, 100 k-points) on 16 vCPUs (Intel Xeon), summing to 5.2 h.", "r²SCAN+rVV10 single point with band energies, 3 runs (8 atoms, spin-polarised): from 5.9 min (48 k-points, bands at 19 k-points) to 16 min (140 k-points, bands at 261 k-points) on 16 vCPUs (Intel Xeon), summing to 31 min.", "r²SCAN+rVV10+SOC single point with band energies (8 atoms, 48 k-points, bands at 19 k-points): 14 min on 16 vCPUs (Intel Xeon).", "Together these used 645 vCPU-hours."]}}